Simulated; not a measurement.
{"series": "Guests put into the same voids of amorphous W₃₆Si₁₄N₅₀, in which only the guest changes", "guest": "Ge", "host": "amorphous W₃₆Si₁₄N₅₀", "what": "One extra Ge atom, put in turn into each cell's roomiest void and the roomiest that lies 4.5 Å or more from that, and the lowest way that was found out of the place in which it comes to rest. That can be the site of a host atom, which it has pushed away. These are single hops, often uphill or with neighbours moving too, and not a path across the film.", "method": "Plane-wave PAW DFT in our DFT code, in neutral cells at the host's own lattice, with a Gaussian smearing of 0.1 eV and no vibrational terms. r²SCAN relaxed the atoms to about 0.025 eV/Å, and ran climbing-image elastic bands to 0.06, at the one k-point (¼, ¼, ¼) and without the program's default test that a top has only one unstable direction. Its energies are single points with a search for lower electronic states, on a shifted 2×2×2 mesh, with a smooth cutoff centred on 510 eV, and are extrapolated to no smearing. PBEsol and RPBE have the same structures, scaled to the host's volume in that functional, with no relaxation or search of their own, so a very low barrier can come out negative. They start from r²SCAN's state, or for a foreign guest from V to Ni afresh, with a moment on it.", "search": "The learned potential PET-MAD-S 1.6 let the guest fall, up to six times, to any lower state that it found within 2 Å or behind a barrier under 0.3 eV. It then pulled it in up to 16 directions until it rested in a well 2 Å or more away, and relaxed up to six of those paths. r²SCAN ran up to four of the lowest. From r²SCAN's start, another learned potential then made bands to up to 32 points around the guest, and r²SCAN ran up to three of the lowest. Where r²SCAN met a lower start, both searches proposed again from there, for up to six rounds in all. r²SCAN's lowest band from the last start that moves the guest 1.8 Å or more is given, with any that ends in a well preferred.", "definitions": "The solution energy is the cell's with the guest, less the host's and that of an atom of the guest's element. Where the host relaxed to a lower state once the guest was taken out, that state is the reference (host_settled_by_eV). The barrier is the path's top over its start, and the top over the element is the sum of those two. Any settling of the glass along the path counts in its top and end. An element's reference is its crystal, relaxed in each functional: diamond-type Ge. A rate is (kT/h) exp(−barrier/kT), with that prefactor assumed, for a guest that is already at the start. It ignores the hop back, and so is no rate of diffusion. Neighbours lie within 0.45 Å of the sum of the two covalent radii. Charges and volumes are Bader's, and are null where the program warned of unstable basins at or beside the guest, and for Be, whose charges proved erratic. Moments are Hirshfeld's, and in a host that is otherwise no magnet a small one on the cell alone may be an artefact. atoms_near lists those within 3.6 Å of the guest, by their x, y and z from it in Å. band is at the one k-point, and gives each image's distance of the guest from its start in Å, and its energy in eV. Of the other bands, an unfinished one was usually stopped as too high, so its top is no saddle, and one to no well ends under 0.05 eV below its top. band's_warnings are the program's own codes. estimated_change_at_a_relaxed_volume_eV comes from the pressures and the bulk modulus, and isn't included in any value.", "lab_check": "This missed its check. It rests on three loose measurements of Cu's activation energy, with a mark of 25% on average. The last probably includes the energy of solution, and our mean top over the element is 58% under it. We found no value that we could use for amorphous Ta–N, Ta–Si–N, Ti–Si–N, W–N or a carbide. In 32 scored cases in metallic glasses the same barrier was on average 53% off, and too low in all. So these single hops' barriers and rates shouldn't be taken for those of long-range diffusion. No solution energy was checked.", "known_errors": "Sites differ, so in nitrides and carbides a case's mean solution energy has a standard error of about 0.24 eV (34% of its typical size), and its mean barrier one of 0.23 eV (18%). In other hosts those are 0.16 eV (26%) and 0.18 eV (16%). A missed path leaves a barrier too high, and a missed site leaves a solution energy too high and usually its barrier too low. A settling of the glass that no run exposed counts as binding, and leaves a solution energy too low. The later rounds of the search lowered the first round's top by over 0.1 eV in 161 of 791 voids. In 5% of hops the motion across the top is chiefly the host's, so the barrier of the guest's own step may differ. In 15 cases, a search twice as hard from another seed moved 90 solution energies by a mean of 0.24 eV (31% of their mean size): 22 down and 14 up by over 0.1 eV, and at worst by 2.0. It moved 88 barriers by a mean of 0.29 eV (22% of their mean size): 22 down and 24 up by over 0.1 eV, and at worst by 2.5. It moved those 15 cases' mean barriers by a mean of 0.16 eV (12% of their mean size). Going from the one k-point to the mesh moved 1309 barriers of voids and vacancies by a mean of 0.05 eV (5% of their mean size), and a 3×3×3 mesh then moved 16 voids' barriers by a mean of 0.02 eV (1% of their mean size). VASP's r²SCAN, on the same structures, differed from 23 barriers by a mean of 0.005 eV (0.5% of their mean size). The test of a top's order left 13 voids' barriers unchanged, 12 of them in metallic glasses. Three more, in trial cells of nitrides, gave no comparison, as the repeat found a lower start. No larger cell was tried.", "the_host": {"cells": "3 periodic cells with no surface, chosen from four or five for a low energy and no strong Bragg peak, though so small a cell can be partly ordered or demixed. Learned potentials quenched them from the melt (NEP89, under 1 GPa, at about 100 K/ps; PET-MAD-S 1.6 at about 200 K/ps), with springs to keep hot anions from pairing. The learned PET-MAD-S 1.6 annealed each briefly and kept whichever of 410 or more local disturbances, swaps of unlike atoms among them, lowered it, and r²SCAN relaxed it to about zero stress. Such a glass can still settle further, and a deposited film can be more porous, less pure or crystalline.", "atoms_in_a_cell": {"N": 56, "Si": 16, "W": 40}, "in_r²SCAN_without_spin": {"density_g_cm3": 10.64, "one_cell's_rough_bulk_modulus_GPa": 210, "states_at_the_Fermi_level_per_eV_and_atom": 0.23}}, "over_the_voids": {"solution_energy_eV": {"count": 6, "mean": {"r²SCAN": 0.72, "PBEsol": 0.32, "RPBE": 0.8}, "r²SCAN's_range": [-0.78, 1.89], "r²SCAN's_standard_error": 0.4, "methods'_agreement_beyond_0.05_eV": {"on_each_member's_sign": {"agree": 4, "disagree": 2}, "on_each_pair's_order": {"agree": 14, "disagree": 0, "too_close_to_tell": 1}}}, "barrier_eV": {"count": 6, "mean": {"PBEsol": 1.08, "RPBE": 1.08}, "r²SCAN's_range": [0.36], "r²SCAN's_standard_error": 0.32, "methods'_agreement_beyond_0.05_eV": {"on_each_member's_sign": {"agree": 6, "disagree": 0}, "on_each_pair's_order": {"agree": 13, "disagree": 1, "too_close_to_tell": 1}}}, "top_over_the_element_eV": {"count": 6, "mean": {"r²SCAN": 1.93, "PBEsol": 1.39, "RPBE": 1.87}, "r²SCAN's_range": [0.7, 2.62], "r²SCAN's_standard_error": 0.29, "methods'_agreement_beyond_0.05_eV": {"on_each_member's_sign": {"agree": 6, "disagree": 0}, "on_each_pair's_order": {"agree": 11, "disagree": 3, "too_close_to_tell": 1}}}}, "voids": [{"cell": 1, "solution_energy_eV": {"r²SCAN": 0.3, "PBEsol": -0.1, "RPBE": 0.5}, "barrier_eV": {"PBEsol": 1.21}, "top_over_the_element_eV": {"PBEsol": 1.11, "RPBE": 1.87}, "end_over_start_eV": {"PBEsol": 1.08, "RPBE": 1.36}, "log10_of_the_hop's_rate_per_s": {"100 °C": {"r²SCAN": -6.6, "PBEsol": -3.5, "RPBE": -5.7, "spread": 3.1}, "400 °C": {"r²SCAN": 2.3, "PBEsol": 4.1, "RPBE": 2.9, "spread": 1.8}}, "host_settled_by_eV": {"r²SCAN": 0.25}, "in_r²SCAN": {"start's_distance_from_the_void_Å": 2.8, "at_the_start": {"neighbours": {"N": {"count": 2, "shortest_Å": 1.99, "mean_Å": 1.99}, "W": {"count": 4, "shortest_Å": 2.69, "mean_Å": 2.98}}, "charge_e": 0.82, "volume_Å³": 20.2, "moment_μB": 0.0, "atoms_near": "N 1.52 0.98 -0.83; N -1.02 1.67 0.39; W -1.11 -0.52 -2.39; N 1.33 -1.78 -1.79; N 1.34 1.78 1.89; W 1.05 2.77 0.06; W 1.92 0.17 -2.42; N -2.49 -0.65 1.78; W -2.78 1.25 -0.91; N -3.05 -0.80 -1.15; W -2.65 1.50 1.66; N 0.92 -3.31 0.65; Si -3.11 -1.57 0.41; Si 1.98 -2.87 -0.62"}, "host_atoms_displaced_over_1_Å_at_the_start": {"N": 1, "Si": 1}, "rise_in_the_cell's_pressure_on_insertion_GPa": 0.37, "estimated_change_at_a_relaxed_volume_eV": {"solution_energy": -0.02, "barrier": 0.03}, "at_the_top": {"neighbours": {"N": {"count": 1, "shortest_Å": 1.98, "mean_Å": 1.98}, "W": {"count": 2, "shortest_Å": 2.51, "mean_Å": 2.51}}, "charge_e": 0.47, "volume_Å³": 20.0, "moment_μB": 0.0, "atoms_near": "N 1.68 -0.21 -1.02; W -0.52 1.42 -2.00; W -0.15 -1.92 1.62; N 1.72 -1.64 1.38; N -0.59 -0.47 -2.68; Si 2.56 -1.28 -0.04; N 1.38 2.50 -0.55; N -2.78 0.89 -0.43; N -2.19 -1.42 1.42; Si -2.90 0.12 1.12; W 1.51 -0.55 -3.01; N -2.30 1.08 2.47; N -0.74 3.35 0.93; W 2.36 1.78 -1.99"}, "moving_most_across_the_top": "N, 2.9 Å from the guest", "at_the_end": {"neighbours": {"N": {"count": 1, "shortest_Å": 1.98, "mean_Å": 1.98}, "W": {"count": 2, "shortest_Å": 2.5, "mean_Å": 2.51}}, "charge_e": 0.49, "volume_Å³": 19.5, "moment_μB": 0.0}, "jump_Å": 1.99, "neighbours_left_behind": 5, "other_atoms_that_moved_over_1_Å": [], "band": [[0.0, 0.0], [0.1, 0.09], [0.1, 0.46], [0.1, 0.45], [0.1, 0.39], [0.5, 0.92], [0.9, 1.2], [1.4, 1.4], [1.8, 1.42], [1.8, 1.51], [2.0, 1.45]], "other_bands'_tops_eV": ["1.70", "1.80", "1.92 (unfinished)", "4.48 (unfinished)", "1.89 (unfinished)"], "moved_with_spin": false, "rise_in_the_cell's_pressure_from_start_to_top_GPa": -0.69}}, {"cell": 1, "solution_energy_eV": {"r²SCAN": 1.89, "PBEsol": 1.55, "RPBE": 1.84}, "barrier_eV": {"r²SCAN": 0.67, "PBEsol": 0.61, "RPBE": 0.67}, "top_over_the_element_eV": {"r²SCAN": 2.56, "PBEsol": 2.17, "RPBE": 2.51}, "end_over_start_eV": {"r²SCAN": -0.32, "PBEsol": -0.23, "RPBE": -0.21}, "log10_of_the_hop's_rate_per_s": {"100 °C": {"r²SCAN": 3.9, "PBEsol": 4.6, "RPBE": 3.8, "spread": 0.8}, "400 °C": {"r²SCAN": 8.1, "PBEsol": 8.5, "RPBE": 8.1, "spread": 0.4}}, "in_r²SCAN": {"start's_distance_from_the_void_Å": 2.1, "at_the_start": {"neighbours": {"Si": {"count": 1, "shortest_Å": 2.23, "mean_Å": 2.23}, "W": {"count": 4, "shortest_Å": 2.54, "mean_Å": 2.74}}, "charge_e": -0.51, "volume_Å³": 20.1, "moment_μB": 0.0}, "host_atoms_displaced_over_1_Å_at_the_start": {"N": 1}, "rise_in_the_cell's_pressure_on_insertion_GPa": 2.68, "estimated_change_at_a_relaxed_volume_eV": {"solution_energy": -0.14, "barrier": 0.04}, "at_the_top": {"neighbours": {"N": {"count": 1, "shortest_Å": 2.01, "mean_Å": 2.01}, "Si": {"count": 1, "shortest_Å": 2.51, "mean_Å": 2.51}, "W": {"count": 4, "shortest_Å": 2.6, "mean_Å": 2.77}}, "charge_e": 0.05, "volume_Å³": 18.6, "moment_μB": 0.0}, "moving_most_across_the_top": "N, 2.0 Å from the guest", "at_the_end": {"neighbours": {"Si": {"count": 1, "shortest_Å": 2.72, "mean_Å": 2.72}, "W": {"count": 5, "shortest_Å": 2.55, "mean_Å": 2.72}}, "charge_e": -0.17, "volume_Å³": 18.1, "moment_μB": 0.0}, "jump_Å": 2.03, "neighbours_left_behind": 1, "other_atoms_that_moved_over_1_Å": ["N 2.4", "N 1.0"], "band": [[0.0, 0.0], [0.5, 0.08], [1.0, 0.12], [1.3, 0.5], [1.4, 0.64], [1.7, 0.58], [1.8, 0.49], [1.8, 0.35], [1.9, 0.0], [2.0, -0.36]], "other_bands'_tops_eV": ["0.74", "0.90 (unfinished)", "1.72 (unfinished)", "1.12 (unfinished)"], "moved_with_spin": false, "rise_in_the_cell's_pressure_from_start_to_top_GPa": -0.37}}, {"cell": 2, "solution_energy_eV": {"r²SCAN": -0.78, "PBEsol": -0.89, "RPBE": -0.42}, "end_over_start_eV": {"PBEsol": 2.21, "RPBE": 2.26}, "log10_of_the_hop's_rate_per_s": {"100 °C": {"r²SCAN": -22.1, "PBEsol": -17.7, "RPBE": -18.4, "spread": 4.4}, "400 °C": {"r²SCAN": -6.2, "PBEsol": -3.8, "RPBE": -4.2, "spread": 2.4}}, "in_r²SCAN": {"start's_distance_from_the_void_Å": 0.8, "at_the_start": {"neighbours": {"N": {"count": 2, "shortest_Å": 1.9, "mean_Å": 1.93}, "W": {"count": 3, "shortest_Å": 2.63, "mean_Å": 2.79}}, "charge_e": 0.71, "volume_Å³": 15.6, "moment_μB": 0.0}, "host_atoms_displaced_over_1_Å_at_the_start": {"N": 2, "W": 1}, "rise_in_the_cell's_pressure_on_insertion_GPa": 0.67, "estimated_change_at_a_relaxed_volume_eV": {"solution_energy": 0.0, "barrier": -0.01}, "at_the_top": {"neighbours": {"N": {"count": 3, "shortest_Å": 1.94, "mean_Å": 2.01}, "Si": {"count": 1, "shortest_Å": 2.71, "mean_Å": 2.71}, "W": {"count": 3, "shortest_Å": 2.5, "mean_Å": 2.7}}, "charge_e": 0.96, "volume_Å³": 13.6, "moment_μB": 0.0, "atoms_near": "N -1.32 0.21 -1.40; N 1.25 1.46 0.33; N 0.15 -1.93 -0.93; W -0.30 0.03 2.49; Si -1.77 -1.54 -1.36; W 1.90 -1.26 -1.58; W -0.36 2.44 1.38; N -0.39 -2.21 1.92; N 2.44 0.69 -1.78; N -2.38 -2.29 0.09; Si 2.84 1.31 1.10; W 1.67 2.57 -1.29; W 1.05 -3.21 0.48; N 1.58 -0.44 3.16; N -0.14 3.51 -0.62; N -2.52 2.50 0.51"}, "moving_most_across_the_top": "N, 2.1 Å from the guest", "at_the_end": {"neighbours": {"N": {"count": 3, "shortest_Å": 1.95, "mean_Å": 2.08}, "W": {"count": 4, "shortest_Å": 2.56, "mean_Å": 2.81}}, "charge_e": 0.78, "volume_Å³": 14.0, "moment_μB": 0.0}, "jump_Å": 2.3, "neighbours_left_behind": 2, "other_atoms_that_moved_over_1_Å": [], "band": [[0.0, 0.0], [0.2, 0.42], [0.9, 1.72], [1.5, 2.11], [1.8, 1.84], [1.9, 1.66], [1.8, 2.04], [1.9, 1.85], [2.1, 2.64], [2.3, 2.56]], "other_bands'_tops_eV": ["4.14", "4.15 (unfinished)", "4.93 (unfinished)"], "moved_with_spin": false, "rise_in_the_cell's_pressure_from_start_to_top_GPa": 0.38}}, {"cell": 2, "solution_energy_eV": {"r²SCAN": 1.07, "PBEsol": 0.67, "RPBE": 1.06}, "barrier_eV": {"r²SCAN": 1.06, "PBEsol": 1.12, "RPBE": 0.71}, "top_over_the_element_eV": {"r²SCAN": 2.13, "PBEsol": 1.79, "RPBE": 1.77}, "end_over_start_eV": {"r²SCAN": 0.56, "PBEsol": 0.55, "RPBE": 0.51}, "log10_of_the_hop's_rate_per_s": {"100 °C": {"r²SCAN": -1.4, "PBEsol": -2.3, "RPBE": 3.3, "spread": 5.6}, "400 °C": {"r²SCAN": 5.2, "PBEsol": 4.7, "RPBE": 7.8, "spread": 3.1}}, "in_r²SCAN": {"start's_distance_from_the_void_Å": 1.9, "at_the_start": {"neighbours": {"N": {"count": 1, "shortest_Å": 2.09, "mean_Å": 2.09}, "Si": {"count": 1, "shortest_Å": 2.49, "mean_Å": 2.49}, "W": {"count": 4, "shortest_Å": 2.47, "mean_Å": 2.74}}, "charge_e": 0.29, "volume_Å³": 15.8, "moment_μB": 0.0}, "host_atoms_displaced_over_1_Å_at_the_start": {"N": 1}, "rise_in_the_cell's_pressure_on_insertion_GPa": 2.31, "estimated_change_at_a_relaxed_volume_eV": {"solution_energy": -0.09, "barrier": -0.3}, "at_the_top": {"neighbours": {"N": {"count": 1, "shortest_Å": 2.33, "mean_Å": 2.33}, "Si": {"count": 1, "shortest_Å": 2.35, "mean_Å": 2.35}, "W": {"count": 7, "shortest_Å": 2.44, "mean_Å": 2.89}}, "charge_e": -0.11, "volume_Å³": 17.1, "moment_μB": 0.0}, "moving_most_across_the_top": "the guest", "at_the_end": {"neighbours": {"Si": {"count": 1, "shortest_Å": 2.39, "mean_Å": 2.39}, "W": {"count": 5, "shortest_Å": 2.53, "mean_Å": 2.61}}, "charge_e": -0.27, "volume_Å³": 15.8, "moment_μB": 0.0, "cell's_moment_μB": 0.4}, "jump_Å": 2.54, "neighbours_left_behind": 4, "other_atoms_that_moved_over_1_Å": ["N 1.4", "Si 1.4"], "band": [[0.0, 0.0], [0.0, -0.04], [0.5, 0.18], [1.6, 1.06], [2.1, 0.97], [2.3, 0.67], [2.5, 0.6]], "band's_warnings": ["neb_end_point"], "other_bands'_tops_eV": ["1.63 (unfinished)", "1.85 (unfinished)", "2.35 (unfinished)", "2.66 (unfinished)", "1.66 (unfinished)"], "moved_with_spin": false, "rise_in_the_cell's_pressure_from_start_to_top_GPa": 2.26}}, {"cell": 3, "solution_energy_eV": {"r²SCAN": 0.34, "PBEsol": -0.13, "RPBE": 0.23}, "barrier_eV": {"r²SCAN": 0.36, "PBEsol": 0.21, "RPBE": 0.35}, "top_over_the_element_eV": {"r²SCAN": 0.7, "PBEsol": 0.07, "RPBE": 0.59}, "end_over_start_eV": {"r²SCAN": 0.18, "PBEsol": 0.13, "RPBE": 0.37}, "log10_of_the_hop's_rate_per_s": {"100 °C": {"r²SCAN": 8.1, "PBEsol": 10.1, "RPBE": 8.1, "spread": 2.0}, "400 °C": {"r²SCAN": 10.5, "PBEsol": 11.6, "RPBE": 10.5, "spread": 1.1}}, "host_settled_by_eV": {"r²SCAN": 0.23}, "in_r²SCAN": {"start's_distance_from_the_void_Å": 2.5, "at_the_start": {"neighbours": {"Si": {"count": 1, "shortest_Å": 2.47, "mean_Å": 2.47}, "W": {"count": 6, "shortest_Å": 2.55, "mean_Å": 2.61}}, "charge_e": -0.23, "volume_Å³": 16.3, "moment_μB": 0.0}, "host_atoms_displaced_over_1_Å_at_the_start": {"N": 1, "Si": 1}, "rise_in_the_cell's_pressure_on_insertion_GPa": 2.23, "estimated_change_at_a_relaxed_volume_eV": {"solution_energy": -0.18, "barrier": 0.12}, "at_the_top": {"neighbours": {"N": {"count": 1, "shortest_Å": 1.95, "mean_Å": 1.95}, "Si": {"count": 1, "shortest_Å": 2.75, "mean_Å": 2.75}, "W": {"count": 6, "shortest_Å": 2.5, "mean_Å": 2.85}}, "charge_e": 0.35, "volume_Å³": 16.0, "moment_μB": 0.0, "cell's_moment_μB": 0.6}, "moving_most_across_the_top": "the guest", "at_the_end": {"neighbours": {"N": {"count": 2, "shortest_Å": 1.97, "mean_Å": 2.01}, "W": {"count": 4, "shortest_Å": 2.79, "mean_Å": 3.03}}, "charge_e": 0.85, "volume_Å³": 15.6, "moment_μB": 0.0, "cell's_moment_μB": 0.6}, "jump_Å": 2.41, "neighbours_left_behind": 5, "other_atoms_that_moved_over_1_Å": ["Si 1.8"], "band": [[0.0, 0.0], [0.5, 0.32], [0.9, 0.45], [1.3, 0.37], [1.7, 0.29], [2.0, 0.34], [2.4, 0.31]], "band's_warnings": ["neb_end_point"], "other_bands'_tops_eV": ["0.45", "0.45", "0.46 (to no well)", "2.77 (unfinished)"], "moved_with_spin": false, "rise_in_the_cell's_pressure_from_start_to_top_GPa": -1.23}}, {"cell": 3, "doubts": ["Some of these results are doubtful; see the notes after them."], "solution_energy_eV": {"r²SCAN": 1.52, "PBEsol": 0.8, "RPBE": 1.58}, "barrier_eV": {"r²SCAN": 1.1, "PBEsol": 1.04, "RPBE": 1.02}, "top_over_the_element_eV": {"r²SCAN": 2.62, "PBEsol": 1.85, "RPBE": 2.61}, "end_over_start_eV": {"r²SCAN": 0.97, "PBEsol": 0.92, "RPBE": 0.85}, "log10_of_the_hop's_rate_per_s": {"100 °C": {"r²SCAN": -2.0, "PBEsol": -1.2, "RPBE": -0.9, "spread": 1.1}, "400 °C": {"r²SCAN": 4.9, "PBEsol": 5.3, "RPBE": 5.5, "spread": 0.6}}, "host_settled_by_eV": {"r²SCAN": 1.4}, "in_r²SCAN": {"start's_distance_from_the_void_Å": 3.4, "at_the_start": {"neighbours": {"N": {"count": 1, "shortest_Å": 2.05, "mean_Å": 2.05}, "Si": {"count": 1, "shortest_Å": 2.58, "mean_Å": 2.58}, "W": {"count": 6, "shortest_Å": 2.58, "mean_Å": 2.76}}, "charge_e": 0.15, "volume_Å³": 15.9, "moment_μB": 0.0, "atoms_near": "N -0.55 -1.63 -1.11; N 0.16 0.55 2.49; W -1.92 1.64 -0.56; Si -1.39 1.07 1.89; W -0.79 -2.37 0.83; W 1.15 2.16 -1.20; W -0.75 0.07 -2.65; W -2.50 -0.93 -0.80; N 1.99 1.98 0.60; N 1.21 0.74 -2.63; Si 1.70 1.26 2.14; W 0.82 -1.32 2.68; N 1.36 -2.60 1.17; Si 0.46 -2.57 -2.10; N -0.37 3.26 -0.77; N 2.56 -0.22 2.25; N 2.08 -2.24 -1.54"}, "host_atoms_displaced_over_1_Å_at_the_start": {"N": 1, "W": 1}, "rise_in_the_cell's_pressure_on_insertion_GPa": 0.5, "estimated_change_at_a_relaxed_volume_eV": {"solution_energy": 0.0, "barrier": 0.0}, "at_the_top": {"neighbours": {"N": {"count": 2, "shortest_Å": 1.95, "mean_Å": 2.0}, "W": {"count": 3, "shortest_Å": 2.97, "mean_Å": 3.09}}, "charge_e": 0.96, "volume_Å³": 15.8, "moment_μB": 0.0}, "moving_most_across_the_top": "the guest", "at_the_end": {"neighbours": {"N": {"count": 2, "shortest_Å": 1.92, "mean_Å": 2.03}, "W": {"count": 3, "shortest_Å": 2.75, "mean_Å": 2.88}}, "charge_e": 0.96, "volume_Å³": 14.5, "moment_μB": 0.0}, "jump_Å": 2.78, "neighbours_left_behind": 7, "other_atoms_that_moved_over_1_Å": [], "band": [[0.0, 0.0], [0.1, 0.29], [0.5, 0.72], [1.1, 0.75], [1.5, 0.85], [2.1, 1.13], [2.8, 0.98]], "other_bands'_tops_eV": ["1.70", "1.59 (unfinished)", "1.69 (unfinished)", "1.79 (unfinished)", "2.01 (unfinished)", "1.73 (unfinished)"], "moved_with_spin": false, "rise_in_the_cell's_pressure_from_start_to_top_GPa": -0.25}, "notes_on_the_results": {"doubts": ["The host settled by 1.4 eV around this guest, so its cell is no longer quite the one that other guests met."]}}], "run_times": ["a search for paths on the learned potential PET-MAD-S 1.6 (113 atoms): 7,256 s on 16 vCPUs (AMD EPYC).", "r²SCAN relaxations and elastic bands in our DFT code, for a guest in a void, 19 runs (113 atoms): 43 to 245 s each on one H100.", "searches for saddles and their ends with a learned potential, and not DFT, 8 runs (113 atoms): 25 to 173 s each on one shared H100.", "a search for paths on the learned potential PET-MAD-S 1.6, 5 runs (113 atoms): 1,252 to 2,497 s each on 4 vCPUs (AMD EPYC, Intel Xeon).", "searches for lower electronic states, and single points in r²SCAN, PBEsol and RPBE, in our DFT code, 10 runs (112 to 113 atoms): 28 to 117 s each on one H100.", "r²SCAN relaxation of an element's crystal in our DFT code (2 atoms): 7 s on 8 vCPUs (AMD EPYC).", "PBEsol relaxation of an element's crystal in our DFT code (2 atoms): 6 s on 8 vCPUs (AMD EPYC).", "RPBE relaxation of an element's crystal in our DFT code (2 atoms): 7 s on 8 vCPUs (AMD EPYC).", "searches for lower electronic states, and single points in r²SCAN, PBEsol and RPBE, in our DFT code, 2 runs (112 atoms): 36 to 47 s each on one H200."]}